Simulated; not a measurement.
{"formula": "Nb2Ni9Ga", "space_group": "P4/mmm", "property": "optical response and colour of a metal", "method": {"name": "r²SCAN", "program": "dft", "known_error": "In our tests on 21 metals, its reflectance near 633 nm missed the measured one by 4 percentage points in the median, but by 19 to 28 in copper, TiN and AuAl₂, and in an earlier test by 38 in VN."}, "notes": ["The spectrum is that of independent particles, without local fields or spin–orbit coupling. The free electrons' damping isn't calculated, but taken as 0.1 eV. The transitions between bands are smeared by 0.1 eV, and their lifetimes, which would smooth peaks and dips, are left out.", "A reflectance is a flat surface's at normal incidence, and the colour is that of its mirror reflection in daylight. They and ε are means over polarisations. The film is free-standing and has that mean ε, and the sunlight is AM1.5G. The sphere is far smaller than the wavelength, and a value for a range is a mean over photon energy.", "The lowest plasmon is taken as the first energy at which ε₁ rises through zero with an ε₂ under 2, or under 5 if that zero is sharp. The strongest peak of energy loss can lie far higher. Over 8 eV ε₁ often grazes zero, so the plasmon can be many eV wide, and another zero could have counted. Its energy hasn't been tested against measurement."], "structure": {"cell": {"a": 3.619, "c": 10.751}, "sites": [["Nb", "2g", 0, 0, 0.3262], ["Ni", "1c", 0.5, 0.5, 0], ["Ni", "2e", 0, 0.5, 0.5], ["Ni", "2h", 0.5, 0.5, 0.3326], ["Ni", "4i", 0, 0.5, 0.1629], ["Ga", "1a", 0, 0, 0]], "relaxed_in": "r²SCAN", "starting_structure": "a calculated one from the Alexandria database"}, "values": {"unscreened_plasma_energy_of_free_electrons_eV": 2.21, "least_unscreened_plasma_energy_over_polarisations_eV": 1.71, "polarisation_of_plasmon_and_onset": "across c", "lowest_plasmon_eV": 16.16, "interband_onset_eV": null, "reflectance_percent": {"450 nm": 62, "550 nm": 62, "633 nm": 63, "650 nm": 63}, "permittivity_at_633_nm": {"ε1": 1.7, "ε2": 38}, "interband_ε2": {"0.5 eV": 26, "0.75 eV": 38, "1 eV": 43, "1.25 eV": 58, "1.5 eV": 54, "2 eV": 38, "3 eV": 22, "5 eV": 7.6}, "colour_CIELAB": {"L*": 83, "a*": 0, "b*": 0, "C*": 0}, "sunlight_absorbed_by_an_opaque_piece_percent": 37, "daylight_through_a_10_nm_film_percent": 12, "width_of_hyperbolic_range_eV": 0.0, "absorption_of_a_small_sphere_in_water_um2_per_um3": {"400 to 700 nm": 8.9, "700 to 1350 nm": 2.4}, "mean_interband_ε2_from_800_to_2500_nm": 46}, "ground_state": {"method": "r²SCAN", "program": "dft", "energy_above_hull_meV_per_atom": 42, "magnetic_order": "none"}, "notes_on_the_results": {"notes": ["The free electrons' plasma energy is 2.21 eV (2.4 across c and 1.7 along c). The plasmon is given for light polarised across c, where the crystal conducts best. That polarisation's ε₁ first rises through zero at 0.38 eV, but with an ε₂ of 58 that is too damped to count as a plasmon. The lowest zero that is sharp, or has little loss, is the plasmon at 16.16 eV.", "Up to 8 eV, the mean ε₂ of the transitions between bands has a local peak of 62 at 1.3 eV. For light polarised across c, the ε₂ of the transitions between bands is already over 1 at 0.3 eV, the lowest energy that is looked at, so no onset is given. A clear window, in which it stays under 1 just above the plasmon, is looked for only where the plasmon lies under 5 eV.", "At 633 nm, depending on the polarisation, it reflects 62% across c and 65% along c, a contrast of 3 points.", "The absorption of a small sphere of it in water has no strong, clear peak between 0.5 and 5 eV, but rises to 70 μm² per μm³ by 5 eV. The sphere's plasmon needs ε₁ near −3.5 and a small ε₂.", "From 0.3 eV, the lowest energy that is looked at, to 0.38 eV, ε₁ is negative for one polarisation and positive for another, and that is the widest of several such stretches. But to count as hyperbolic it has to be larger in size than ε₂ in both, and no such range is 0.05 eV wide. Within that stretch it comes nearest at 0.32 eV, where ε is −6.2 + 80i across c and 4.5 + 58i along c."]}, "run_times": {"this_property": ["r²SCAN single point with independent-particle optics (12 atoms, 432 k-points, 203 bands, k·p interpolation between the k-points): 4.8 min on 4 vCPUs (Intel Xeon)."]}}